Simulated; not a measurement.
{"formula": "Na4Y3PaSe8", "space_group": "R-3m", "property": "electric field gradients and quadrupole couplings", "method": {"name": "r²SCAN+rVV10", "program": "dft", "known_error": "In our tests on 74 crystals, none a known magnet or with a U, 83 quadrupole couplings lay typically 10% from the measured ones, but small ones can be far off, and in four salts with nearly degenerate d orbitals Fe's Mössbauer splittings were mostly 1.6 to 3 times too large."}, "notes": ["The gradients are for atoms at rest. Vzz is the tensor's principal value of largest size. A coupling is the size of eQVzz/h, for the isotope's tabulated quadrupole moment Q (Stone, IAEA, INDC(NDS)-0833, 2021). A site's number counts its element's sites in the structure's order.", "Spin–orbit coupling is left out, which can move the gradients at and beside Pa. In our tests it moved some heavy elements' by next to nothing, and Bi's in Bi₂Se₃ by over half.", "The remaining notes are on the crystal's structure and ground state.", "Few compounds of Pa have been made, so a missing competing phase is likelier than usual.", "A partly filled 5f shell has several states in r²SCAN, and a calculation can end in one that is up to 0.1 eV per atom above the lowest, with another gap and another ranking of the magnetic orders.", "r²SCAN+rVV10 can give a metal moments that are too large, or that the real one lacks, and can choose the wrong order."], "caution": "Some of these results are doubtful; see the notes after them.", "values": {"sites": {"Na1": {"Vzz_1e21_V_per_m2": -0.11, "asymmetry": 0.29, "Vzz_axis": "at 48° to its shortest bond (to Se)", "isotope": "23Na", "quadrupole_coupling_size_MHz": 0.268, "highest_NQR_line_MHz": 0.136}, "Na2": {"Vzz_1e21_V_per_m2": -0.12, "asymmetry": 0.55, "isotope": "23Na", "quadrupole_coupling_size_MHz": 0.29, "highest_NQR_line_MHz": 0.152}, "Y": {"Vzz_1e21_V_per_m2": -0.76, "asymmetry": 0.87}, "Pa": {"Vzz_1e21_V_per_m2": null}, "Se1": {"Vzz_1e21_V_per_m2": 0.18, "asymmetry": 0.54}, "Se2": {"Vzz_1e21_V_per_m2": -2.26, "asymmetry": 0.32}}}, "structure": {"cell": {"a": 8.246, "c": 20.651}, "sites": [["Na", "3a", 0, 0, 0], ["Na", "9e", 0.5, 0, 0], ["Y", "9d", 0.5, 0, 0.5], ["Pa", "3b", 0, 0, 0.5], ["Se", "6c", 0, 0, 0.2446], ["Se", "18h", 0.1654, 0.8346, 0.0877]], "relaxed_in": "r²SCAN+rVV10", "starting_structure": "a calculated one from the Alexandria database"}, "ground_state": {"method": "r²SCAN+rVV10", "program": "dft", "energy_above_hull_meV_per_atom": 25, "magnetic_order": "antiferromagnetic"}, "notes_on_the_results": {"notes": ["In 10²¹ V/m², Vzz comes out as +9.36 (asymmetry 0.14) at Pa. That isn't given as a value, since the f shell may be partly filled, and this calculation can't be relied on for which of its orbitals are filled.", "At Y, Se1 and Se2, a coarser mesh of k-points may change the gradient by up to a quarter, or by 0.04 × 10²¹ V/m² where it is small.", "The gradients are those of the magnetic state, whose order, uneven filling of the orbitals or slight distortion can give a site a gradient or an asymmetry that the structure's symmetry forbids. Where it makes a site's atoms differ, the largest is given. Vzz runs from −0.115 to −0.080 at Na2, from −0.76 to +0.68 at Y and from −2.26 to −2.06 at Se2. An NQR line leaves out the hyperfine field of that order, which would split it.", "Where the asymmetry is near 1, Vzz's sign and axis say little.", "The remaining notes are on the crystal's structure and ground state.", "The ground state's moments on protactinium are the spins alone, without the orbital moments that spin–orbit coupling brings. The real moments on protactinium, and their order, may be quite different, or they may vanish.", "The ground state's Fermi level lies about 0.5 eV above a gap of about 2.1 eV, with 4 electrons between them for every 32 atoms. r²SCAN puts the filled 5f levels of protactinium too high and the empty ones too low, which can close a gap.", "Spin–orbit coupling takes the ground state's density of states at the Fermi level from 0.33 to 0.42 per eV per atom."]}, "run_times": {"this_property": ["r²SCAN+rVV10 single point with electric field gradients, 2 runs (32 atoms, spin-polarised): 3.5 min (72 k-points) and 5.1 min (120 k-points) on 16 vCPUs (Intel Xeon)."]}}